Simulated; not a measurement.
{"formula": "Mg2Sn", "space_group": "Fm-3m", "property": "band gap's change with temperature", "method": {"name": "the non-adiabatic theory of Allen, Heine and Cardona, with r²SCAN's electrons and harmonic phonons from displaced atoms in a supercell, and a learned potential's thermal expansion", "program": "VASP 6.6.1, with our DFT code for the Born charges, the electronic permittivity and the expansion's effect on the gap; UPET 0.3.1 for the learned potentials; phonopy 4.13.0 to test the phonons; and our own scripts for the force constants, the longest polar waves, Fröhlich's estimate and the expansion", "known_error": "In our tests on tetrahedral group IV, III–V and II–VI semiconductors, 12 slopes near 300 K were typically 12% off measurement, mostly too gentle, and 15 zero-point shifts 40% off (most against the values in Miglio et al., arXiv:2011.12765), mostly too large in size, but other crystals may err far more: in LiH the method missed nearly all of the gap's measured fall from 0 to 300 K."}, "notes": ["The thermal expansion is by the quasi-harmonic approximation to first order, in the learned potential PET-OMAD, on a structure that the potential relaxed and DFT didn't. Its strains are put on the cell that is given, and DFT gives their effect on the gap.", "Such potentials' expansions are typically 10 to 20% off measurement, and sometimes far more.", "The phonons were calculated in one supercell, of 48 atoms and with one wave vector for its electrons, and interpolated to a mesh of 24×24×24, with a correction for longer polar waves.", "Each shift, and each change of the cell, is from the static crystal, whose atoms are at rest. A band edge's shift is positive upward in energy. The edges' wave vectors are the ground state's, and a real or warm crystal may order its valleys otherwise. Excitons, spin–orbit coupling and the phonons' anharmonicity are left out.", "Fröhlich's binding, αħω, is what the field of the polar phonons alone would give a carrier at its band edge, and is only for comparison. Its mass is the square of the mean of √m over directions and over the edge's bands, a polar phonon's energy from the edge.", "The remaining notes are on the crystal's structure and ground state.", "With spin–orbit coupling a gap in r²SCAN is usually too narrow, so it needn't be nearer the real one than the gap without."], "caution": "Some of these results are doubtful; see the notes after them.", "structure": {"cell": {"a": 6.76}, "sites": [["Mg", "8c", 0.25, 0.25, 0.25], ["Sn", "4a", 0, 0, 0]], "relaxed_in": "r²SCAN", "starting_structure": "a measured one from the Crystallography Open Database"}, "values": {"slope_at_300_K_meV_per_K": null, "zero_point_shift_meV": null, "shift_at_300_K_meV": null}, "measured": ["The measured band gap is 0.35 eV, an indirect gap, extrapolated to 0 K, taken here to be of the form with space group Fm-3m (quoted by Zaitsev et al., Thermoelectrics for Power Generation - A Look at Trends in the Technology, 2016).", "The measured slope of the gap with temperature is −0.32 meV/K (quoted by Zaitsev et al., Thermoelectrics for Power Generation - A Look at Trends in the Technology, 2016).", "A measured gap includes the effects of vibrations and of spin–orbit coupling, which usually narrow it, and an optical one is lower again by the exciton's binding. Where the gap is indirect, a value that isn't said to be direct or indirect may be the lowest direct gap."], "ground_state": {"method": "r²SCAN", "program": "our DFT code", "energy_above_hull_meV_per_atom": 0, "band_gap_eV": 0.2, "band_gap_with_spin_orbit_eV": 0.0, "magnetic_order": "none"}, "notes_on_the_results": {"notes": ["No value is given.", "In VASP's runs for the vibrations its gap is only 0.18 eV, which is under the 0.2 eV from which we trust the theory.", "The run's numbers follow all the same, and may be far off.", "At a fixed lattice, zero-point motion moves the valence edge (at Γ) by +6 meV and the conduction edge (at X) by −8, and so the gap by −14.", "At 300 K these are +11, −17 and −27 meV.", "For comparison, the long-range field of polar phonons alone would bind a hole by 8 meV (α = 0.27, with ⟨√m⟩² = 0.36 electron masses), and an electron by 6 meV (α = 0.22, with ⟨√m⟩² = 0.24 electron masses).", "That is Fröhlich's αħω, with ε∞ = 15.2, ε₀ = 22.1 and a mean polar phonon of 29 meV.", "The phonons' mean energy is 21 meV.", "The atoms' root mean square displacements along one axis at 0 and 300 K are, in pm: Mg 6.3 and 11.5; Sn 4.0 and 9.6.", "The expansion changes the volume by +0.74% at 0 K and +1.98% at 300 K.", "That would move the gap by −13 meV at 0 K and −34 meV at 300 K, with a slope of −0.101 meV/K.", "A second learned potential, PET-MAD, gives its own expansion, likewise of a structure that it relaxed, which moves the gap by −13 meV at 0 K and −33 meV at 300 K, with a slope of −0.094 meV/K.", "In all, the gap lies −27 meV from the static crystal's at 0 K, and −62 meV at 300 K.", "Near 300 K it changes by −0.158 meV/K: −0.057 by vibrations and −0.101 by expansion.", "With the static gap of 0.20 eV in r²SCAN, that leaves 0.13 eV at 300 K.", "None of these shifts is settled.", "Halving that mesh moves the shifts at 0 and 300 K by 4 and 2 meV, and the slope by 0.01 meV/K.", "The gap is narrower than any on which the supercell's one wave vector has been tested, so that may screen the vibrations wrongly.", "In VASP's runs for the vibrations, the gap between the wave vectors of the ground state's edges is 0.18 eV before any shift.", "The remaining notes are on the crystal's structure and ground state.", "In r²SCAN, a gap as narrow as this crystal's is often half the real one, or less."]}, "run_times": {"this_property": ["Our DFT code, r²SCAN single point, 8 runs (3 atoms): from 3 s (6×6×6 k-mesh) to 5 s (8×8×8 k-mesh) on 4 vCPUs (AMD EPYC), summing to 35 s.", "Our DFT code, r²SCAN DFPT permittivity and Born charges with their ground state (3 atoms, 6×6×6 k-mesh, 11×11×11 k-mesh for the density and further k-points of its own for the field's response): 44 s on 4 vCPUs (Intel Xeon Platinum 8259CL).", "The learned potential PET-OMAD, relaxation, and quasi-harmonic phonons in supercells (3-atom unit cell): 34 s on 4 vCPUs (AMD EPYC).", "Our DFT code, r²SCAN single point with band energies, 7 runs (3 atoms, 7×7×7 k-mesh, bands at 68 k-points): 5 to 6 s each on 4 vCPUs (AMD EPYC), summing to 37 s.", "The learned potential PET-MAD, relaxation, and quasi-harmonic phonons in supercells (3-atom unit cell): 34 s on 4 vCPUs (AMD EPYC)."]}}